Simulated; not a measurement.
{"formula": "SrTa2O6", "space_group": "Pnma", "property": "relaxed structure and ground state", "method": {"name": "r²SCAN0", "program": "dft", "in_general": "The crystal is relaxed with density functional theory in a plane-wave PAW code, using r²SCAN0, a hybrid of r²SCAN with a quarter of exact exchange, with spin. DFT starts from a learned potential's guess (PET-MAD or PET-OMat) where that lies near the starting structure, and from the starting structure too where the guess goes far. A few collinear magnetic orders are tried wherever a moment survives, and the relaxation keeps the starting symmetry unless such an order lowers it. All this is at 0 K, for perfectly ordered crystals, without zero-point energy, spin–orbit coupling, a Hubbard U or long-range dispersion forces. Here r²SCAN relaxes each crystal first and searches its magnetic orders. r²SCAN0 then relaxes it again on a coarser k-mesh, and its energy is corrected to the usual mesh by the change that r²SCAN shows between the two. In HSE06, where we tested it, that leaves an error of about 2 meV per atom in an insulator, and up to 20 in a metal. Where both functionals give a crystal no moments and a gap of over 0.15 eV, and r²SCAN shows that the coarser mesh displaces its structure, that is corrected in the same way."}, "values": {"volume_Å3_per_atom": 13.0, "density_g_per_cm3": 7.74, "formation_energy_eV_per_atom": -3.33, "band_gap_eV": 5.99, "least_direct_gap_eV": 5.99, "magnetic_order": "none"}, "structure": {"cell": {"a": 10.988, "b": 7.601, "c": 5.605}, "sites": [["Sr", "4c", 0.0392, 0.25, 0.0373], ["Ta", "8d", 0.1424, 0.5041, 0.536], ["O", "4c", 0.1457, 0.25, 0.4697], ["O", "4c", 0.3701, 0.25, 0.137], ["O", "8d", 0.0237, 0.533, 0.2827], ["O", "8d", 0.214, 0.0485, 0.8577]], "relaxed_in": "r²SCAN0", "starting_structure": "a measured one from the Crystallography Open Database", "before_relaxation": {"space_group": "Pnma", "cell": {"a": 11.013, "b": 7.632, "c": 5.621}, "sites": [["Sr", "4c", 0.0387, 0.25, 0.0377], ["Ta", "8d", 0.1426, 0.5042, 0.5362], ["O", "4c", 0.143, 0.25, 0.469], ["O", "4c", 0.371, 0.25, 0.141], ["O", "8d", 0.025, 0.533, 0.28], ["O", "8d", 0.215, 0.049, 0.859]]}}, "measured": ["Measured at an unlisted temperature: a = 11.013 Å, b = 7.632 Å and c = 5.621 Å (Zhurnal Neorganicheskoi Khimii 38, 1071, 1993; COD 1534928). The relaxed volume is 0.9% smaller. In the measured cell, the relaxed fractional coordinates put every atom within 0.03 Å of its measured place."], "notes_on_the_results": {"notes": ["Relaxed SrTa₂O₆: space group Pnma, 36 atoms in the primitive cell, 13.00 Å³ per atom, 7.74 g/cm³", "Neighbours: Sr has 8 O at 2.53 to 2.69 Å [1 more O at 3.39 Å]. Ta has 6 O at 1.90 to 2.11 Å [TaO₆ octahedron, uneven bonds, angles 78 to 101°]. O1 has 2 Ta at 1.97 Å (158° apart) and 1 Sr at 2.69 Å. O2 has 2 Ta at 1.96 Å (145° apart) and 1 Sr at 2.61 Å. O3 has 2 Ta at 1.94 and 2.11 Å (102° apart) and 2 Sr at 2.53 and 2.56 Å. O4 has 2 Ta at 1.90 and 2.01 Å (140° apart) and 1 Sr at 2.65 Å. The shortest Ta–Ta distance is 3.16 Å, Sr–Ta 3.58 Å and Sr–Sr 3.92 Å.", "Formation energy: −3.330 eV per atom, from fcc Sr (space group Fm-3m, ferromagnetic in the lowest state that our search found in r²SCAN0, unlike the real metal), bcc Ta (space group Im-3m) and O₂ molecules.", "Magnetism: no moments.", "r²SCAN had relaxed the crystal to 13.18 Å³ per atom.", "Band gap (r²SCAN0): 5.99 eV, direct, at Γ. On this structure r²SCAN's gap is 3.86 eV, and direct."]}, "run_times": {"this_calculation": ["The learned potential PET-MAD, first guess at the structure, which DFT may not use (36 atoms): 10 s on 4 vCPUs (AMD EPYC).", "r²SCAN single point, 3 runs (36 atoms): from 11 s to 14 s (both of those: 90 k-points) on 16 vCPUs (AMD EPYC), summing to 39 s.", "r²SCAN single point (36 atoms, 8 k-points): 13 s on 4 vCPUs (AMD EPYC).", "r²SCAN relaxation (36 atoms, 24 k-points, 6 steps): 14 s on 16 vCPUs (AMD EPYC).", "r²SCAN0 relaxation (36 atoms, 8 k-points, 6 steps): 57 s on 16 vCPUs (AMD EPYC).", "r²SCAN single point with band energies (36 atoms, 24 k-points, bands at 58 k-points): 13 s on 16 vCPUs (AMD EPYC).", "r²SCAN single point with band energies (36 atoms, 24 k-points, bands at 4 k-points): 23 s on 4 vCPUs (AMD EPYC).", "r²SCAN0 single point (36 atoms, 18 k-points): 22 s on 16 vCPUs (AMD EPYC).", "Together these used 42 vCPU-minutes."]}}